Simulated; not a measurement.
{"material": "amorphous Ta₅₁Ti₃₁Al₁₈ oxide", "family": "optical oxide films and glasses", "design": {"base": "Ta", "second": "Ti", "second_percent": 31, "third": "Al", "third_percent": 18, "fourth": null, "fourth_percent": 0}, "nominal_atomic_percent": {"Al": 5.69, "O": 68.4, "Ta": 16.11, "Ti": 9.79}, "method": "One cell of this glass, which learned potentials quenched from the melt and DFT then relaxed. One cell's values scatter about the glass's. Springs kept the hot anions from pairing. So fast a quench leaves more disorder than a real glass has, and the composition may really crystallise or unmix. VASP then calculated the cells in r²SCAN+rVV10 at one k-point, without spin. A cell counts as relaxed if no force is over 0.15 eV/Å. A learned potential proposes how the ions follow a strain or a field, and directions in which it slides are pinned. That can leave one cell's modulus a fifth too high. The moduli are Voigt's averages, an upper bound. Neighbours are counted within 1.32 times the cation's usual distance to its three nearest anions, and their means are over the cations. The mean bond length averages each kind of bond's median. The formation energy is from the elements' crystals and molecules, whose runs had their own cutoff and k-meshes, with no correction. The electrons' responses are plain r²SCAN's. The spectrum is of independent electrons on a finer mesh, with the empty bands raised by HSE06's shift. Tauc's line is fitted where α is 30,000 to 200,000 per cm, and no gap is given where it ends well below the cells' lowest transitions. The index is at 633 nm, from ε∞ in a finite field, with that spectrum's dispersion.", "check_against_measurements": {"summary": "Against measurements on dense films and bulk glasses of oxides and oxynitrides, this method's mean error, and its root-mean-square error in a change, were: density 1% low and 5% (45 cases); Young's modulus 18% low and 21% (29 cases); index 1% high and 3% (34 cases); dielectric constant κ 3% low and 37% (76 cases); Tauc gap 13% low and 23% (31 cases, and 1 with no value). Over amorphous materials of all sorts, they were 1% high and 2% for 50 bond lengths, and 1% high and 13% for 53 coordination numbers. No formation energy or thermal conductivity was compared.", "properties": {"density": {"bar": "met", "least_change_taken_as_resolved": "12%"}, "Young's modulus": {"bar": "missed, with an error in a change of 21% (23% among films), against a bar of 11% and 64% for predicting no change", "least_change_taken_as_resolved": "26%"}, "refractive index": {"bar": "missed, with an error in a change of 4.1% among films, against a bar of 3.5% and 19% for predicting no change", "least_change_taken_as_resolved": "7%"}, "dielectric constant κ": {"bar": "missed, with an error in a change of 37% (45% among films), against a bar of 15% and 90% for predicting no change", "least_change_taken_as_resolved": "57%"}, "Tauc gap": {"bar": "missed, with an error in a change of 23%, against a bar of 9% and 39% for predicting no change", "least_change_taken_as_resolved": "26%"}, "mean bond length": {"bar": "missed, with an error in a change of 2.7% among films, against a bar of 2% and 22% for predicting no change", "least_change_taken_as_resolved": "4%"}, "mean coordination number": {"bar": "missed, with an error in a change of 13% (15% among films), against a bar of 10% and 69% for predicting no change", "least_change_taken_as_resolved": "17%"}}}, "atoms_in_the_cell": {"Al": 6, "O": 69, "Ta": 16, "Ti": 10}, "density_g_per_cm3": 5.858, "mean_coordination": 5.094, "mean_bond_length_angstrom": 1.908, "formation_energy_ev_per_atom": -3.114, "static_dielectric_constant": 19.679, "refractive_index": 2.084, "tauc_gap_ev": 4.446, "electronic_dielectric_constant": 4.158, "hse06_gap_between_levels_at_gamma_ev": 4.252, "failures": ["It gave no elastic constants. They came out unstable, which this method's noise can cause."], "structure_from_the_learned_potential": {"cubic_cell_side_angstrom": 10.964, "positions_angstrom": {"Al": [[2.836, 5.879, 5.263], [4.129, 4.384, 3.337], [5.98, 2.894, 6.819], [10.467, 10.42, 2.882], [2.412, 0.208, 10.775], [6.099, 4.256, 9.398]], "O": [[3.257, 4.738, 1.874], [5.554, 3.361, 3.096], [0.947, 9.706, 3.583], [2.485, 2.418, 7.035], [8.76, 1.166, 10.824], [7.19, 5.061, 8.281], [1.037, 3.519, 8.694], [2.232, 7.215, 4.276], [7.158, 6.032, 0.22], [7.244, 10.843, 5.248], [5.932, 8.008, 1.482], [1.398, 5.72, 6.304], [5.023, 3.352, 8.25], [9.153, 9.339, 2.608], [10.596, 9.144, 8.973], [4.011, 6.678, 6.331], [6.939, 6.992, 6.2], [10.536, 7.214, 3.739], [9.302, 5.822, 5.772], [5.288, 0.222, 3.441], [7.322, 3.3, 10.275], [9.808, 9.005, 5.452], [10.648, 0.485, 6.555], [7.041, 8.392, 3.603], [5.489, 10.692, 7.281], [8.483, 10.668, 7.654], [10.687, 2.508, 2.218], [0.06, 7.877, 0.322], [7.457, 2.242, 7.521], [8.666, 2.959, 4.307], [3.134, 3.284, 10.346], [3.309, 0.216, 5.221], [1.304, 8.812, 6.52], [6.482, 4.097, 5.675], [7.798, 3.196, 1.737], [3.307, 2.356, 3.205], [5.313, 6.974, 8.843], [9.356, 5.301, 2.018], [1.77, 7.435, 8.892], [6.581, 0.533, 9.661], [9.81, 0.595, 4.104], [1.581, 0.274, 8.281], [4.823, 5.996, 3.888], [10.661, 3.021, 6.356], [10.849, 4.476, 4.258], [5.016, 1.889, 5.743], [9.597, 6.004, 10.372], [3.574, 9.069, 8.22], [10.089, 1.683, 8.887], [7.059, 0.072, 1.564], [1.992, 9.5, 10.362], [3.776, 0.552, 9.71], [1.183, 1.919, 4.631], [1.394, 5.592, 10.707], [10.789, 0.045, 1.307], [5.049, 5.092, 10.593], [7.551, 5.726, 3.755], [8.248, 8.707, 0.16], [3.151, 5.297, 8.643], [5.0, 8.9, 5.162], [3.167, 0.147, 1.392], [8.518, 7.556, 8.535], [5.489, 8.985, 10.202], [3.562, 7.036, 0.187], [5.323, 2.007, 0.767], [1.244, 1.505, 10.675], [3.224, 4.188, 4.87], [10.078, 3.619, 10.764], [10.13, 5.292, 8.054]], "Ta": [[5.972, 7.322, 4.663], [10.562, 1.688, 0.494], [9.115, 10.639, 5.727], [8.501, 4.746, 0.486], [8.193, 1.124, 8.771], [4.392, 1.236, 2.196], [0.523, 1.806, 7.616], [7.121, 3.922, 3.97], [5.053, 10.394, 9.076], [5.307, 10.766, 5.371], [5.508, 7.128, 10.883], [2.964, 2.048, 5.165], [0.803, 8.298, 4.72], [1.351, 9.38, 8.323], [7.49, 9.248, 1.857], [3.668, 7.108, 8.076]], "Ti": [[3.214, 4.965, 0.159], [0.034, 4.821, 9.665], [9.492, 7.966, 10.054], [3.076, 3.517, 8.594], [9.578, 5.76, 3.816], [10.516, 2.584, 4.031], [10.816, 4.868, 6.355], [8.183, 6.215, 7.401], [7.145, 1.846, 0.687], [1.692, 7.646, 10.761]]}}, "structure_relaxed_by_dft": {"cubic_cell_side_angstrom": 10.956, "positions_angstrom": {"Al": [[2.871, 5.877, 5.21], [4.07, 4.27, 3.336], [5.986, 2.878, 6.771], [10.421, 10.439, 2.921], [2.445, 0.212, 10.787], [6.108, 4.26, 9.355]], "O": [[3.237, 4.679, 1.863], [5.512, 3.256, 3.073], [0.91, 9.716, 3.606], [2.488, 2.402, 7.044], [8.768, 1.164, 10.81], [7.216, 5.069, 8.261], [1.026, 3.549, 8.655], [2.237, 7.222, 4.252], [7.16, 6.038, 0.208], [7.225, 10.812, 5.258], [5.896, 8.015, 1.463], [1.433, 5.768, 6.285], [5.038, 3.363, 8.208], [9.064, 9.402, 2.695], [10.606, 9.126, 8.987], [4.067, 6.664, 6.276], [6.95, 6.989, 6.204], [10.519, 7.201, 3.727], [9.303, 5.802, 5.773], [5.296, 0.179, 3.451], [7.346, 3.321, 10.234], [9.816, 8.98, 5.482], [10.594, 0.504, 6.575], [6.965, 8.357, 3.591], [5.5, 10.686, 7.282], [8.466, 10.631, 7.683], [10.711, 2.511, 2.246], [0.078, 7.861, 0.341], [7.462, 2.228, 7.472], [8.692, 3.076, 4.254], [3.123, 3.281, 10.305], [3.289, 0.158, 5.253], [1.335, 8.787, 6.531], [6.472, 4.062, 5.601], [7.744, 3.196, 1.718], [3.282, 2.327, 3.214], [5.287, 6.965, 8.813], [9.306, 5.258, 2.048], [1.783, 7.433, 8.895], [6.578, 0.601, 9.68], [9.783, 0.631, 4.143], [1.559, 0.299, 8.29], [4.782, 5.896, 3.875], [10.624, 3.053, 6.343], [10.91, 4.495, 4.259], [4.995, 1.868, 5.727], [9.602, 6.003, 10.386], [3.573, 9.071, 8.229], [10.087, 1.718, 8.881], [6.973, 0.108, 1.536], [2.001, 9.506, 10.367], [3.782, 0.552, 9.693], [1.171, 1.892, 4.697], [1.405, 5.58, 10.698], [10.736, 0.04, 1.329], [5.053, 5.077, 10.556], [7.502, 5.761, 3.759], [8.268, 8.726, 0.215], [3.154, 5.298, 8.606], [4.999, 8.851, 5.166], [3.229, 0.175, 1.395], [8.49, 7.569, 8.575], [5.567, 8.971, 10.157], [3.567, 7.015, 0.196], [5.303, 2.043, 0.721], [1.259, 1.492, 10.696], [3.197, 4.146, 4.896], [10.088, 3.625, 10.769], [10.148, 5.377, 8.051]], "Ta": [[5.948, 7.234, 4.666], [10.564, 1.688, 0.517], [9.084, 10.612, 5.739], [8.489, 4.726, 0.477], [8.206, 1.139, 8.754], [4.458, 1.262, 2.21], [0.522, 1.821, 7.594], [7.1, 3.933, 3.875], [5.078, 10.397, 9.07], [5.278, 10.707, 5.366], [5.512, 7.115, 10.851], [2.974, 2.005, 5.181], [0.794, 8.287, 4.727], [1.37, 9.389, 8.325], [7.43, 9.265, 1.877], [3.653, 7.108, 8.022]], "Ti": [[3.219, 4.95, 0.154], [0.039, 4.843, 9.664], [9.49, 7.973, 10.074], [3.082, 3.522, 8.559], [9.58, 5.733, 3.833], [10.531, 2.611, 4.059], [10.842, 4.891, 6.375], [8.205, 6.241, 7.401], [7.11, 1.832, 0.621], [1.71, 7.646, 10.762]]}}, "run_times": ["melt and quench on the learned potential PET-MAD-S 1.6 (with VASP's single points, to correct its pressure), 6 runs (98 to 102 atoms): 5,347 to 9,923 s each on 4 vCPUs (AMD EPYC).", "r²SCAN+rVV10 relaxation in VASP, 6 runs (98 to 102 atoms): 455 to 3,209 s each on 16 vCPUs (AMD EPYC, Intel Xeon).", "r²SCAN response to a field in VASP, 4 runs (101 to 102 atoms): 1,358 to 3,248 s each on 16 vCPUs (AMD EPYC, Intel Xeon).", "r²SCAN+rVV10 force constants in VASP, 4 runs (101 to 102 atoms): 803 to 952 s each on 16 vCPUs (AMD EPYC).", "r²SCAN+rVV10 elastic constants in VASP, with no result: 2,055 s on 16 vCPUs (AMD EPYC).", "HSE06 levels in VASP, 4 runs (101 to 102 atoms): 212 to 368 s each on 16 vCPUs (AMD EPYC, Intel Xeon).", "r²SCAN optical spectrum in VASP, 4 runs (101 to 102 atoms): 615 to 943 s each on 16 vCPUs (AMD EPYC).", "r²SCAN+rVV10 elastic constants in VASP, 5 runs (98 to 102 atoms): 1,013 to 1,692 s each on 16 vCPUs (AMD EPYC, Intel Xeon)."]}